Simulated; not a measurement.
{"formula": "NiAlTe", "space_group": "R3m", "property": "band gap", "method": {"name": "HSE06, without phonons or spin–orbit coupling, but for the values that name the coupling", "program": "dft", "known_error": "In our tests HSE06 closed several narrow gaps, of up to 0.3 eV, and an optical one of 0.75 eV. A zero can also be false where the real crystal has a lower symmetry."}, "notes": ["The calculation keeps the crystal's symmetry, so it could miss a gap that needs orbitals or charges to order, or atoms to pair."], "structure": {"cell": {"a": 4.032, "c": 25.077}, "sites": [["Ni", "3a", 0, 0, 0], ["Ni", "3a", 0, 0, 0.386], ["Al", "3a", 0, 0, 0.0956], ["Al", "3a", 0, 0, 0.6908], ["Te", "3a", 0, 0, 0.2826], ["Te", "3a", 0, 0, 0.4881]], "relaxed_in": "r²SCAN+rVV10", "starting_structure": "a calculated one from the Alexandria database"}, "values": {"band_gap_eV": 0.0, "band_gap_with_spin_orbit_eV": 0.0}, "ground_state": {"method": "r²SCAN+rVV10", "program": "dft", "energy_above_hull_meV_per_atom": 22, "band_gap_eV": 0.0, "band_gap_with_spin_orbit_eV": 0.0, "magnetic_order": "none"}, "notes_on_the_results": {"notes": ["When HSE06 is made self-consistent with spin–orbit coupling, there is still no gap."]}, "run_times": {"this_property": ["HSE06 single point with band energies (6 atoms, 196 k-points, bands at 2 k-points): 64 s on 16 vCPUs (AMD EPYC).", "HSE06 single point (6 atoms, 196 k-points): 46 s on 16 vCPUs (AMD EPYC).", "r²SCAN+SOC single point with band energies (6 atoms, 256 k-points, with a search for the band edges over many further k-points): 11 s on 16 vCPUs (AMD EPYC).", "HSE06+SOC single point with band energies (6 atoms, 196 k-points, bands at 3 k-points): 6.1 min on 16 vCPUs (AMD EPYC).", "r²SCAN single point, 2 runs (6 atoms): 8 s (100 k-points) and 24 s (800 k-points) on 4 vCPUs (AMD EPYC).", "r²SCAN single point with band energies (6 atoms, 400 k-points, bands at 213 k-points): 29 s on 4 vCPUs (AMD EPYC).", "Together these used 2.2 vCPU-hours."]}}